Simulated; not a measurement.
{"formula": "YVPt2Sn2", "space_group": "Pmn2_1", "property": "elastic stiffness", "method": {"name": "r²SCAN, from the stresses under strains of about 1% with the atoms relaxed, at 0 K", "program": "dft", "known_error": "In our tests of r²SCAN on semiconductors and insulators without moments, the bulk modulus was typically 6% from the measured one (167 crystals), and the shear modulus 4%, mostly too high (57). The strained cells have tetrahedra with Blöchl's correction."}, "notes": ["The constants are the independent ones, in Voigt's notation, with x along a and y in the plane of a and b.", "The first three moduli are a polycrystal's, as Hill's means of Reuss's and Voigt's bounds, and they give the sound speeds and the Debye temperature. The hydrostatic bulk modulus is a single crystal's, in the limit of zero pressure. The minimum conductivity is Cahill's estimate of what vibrations alone would carry in the same solid fully disordered, at high temperature, and isn't the crystal's.", "An elastically stable crystal can still have unstable vibrations.", "The values leave out spin–orbit coupling.", "The remaining notes are on the crystal's structure and ground state.", "In an intermetallic compound, boride, carbide or silicide of a transition metal, the gap in r²SCAN can be too wide as well as too narrow."], "values": {"bulk_modulus_GPa": 125, "shear_modulus_GPa": 51.4, "young_modulus_GPa": 136, "poisson_ratio": 0.32, "elastically_stable": true, "elastic_constants_GPa": {"C11": 207, "C12": 87.7, "C13": 95.5, "C22": 184, "C23": 88.1, "C33": 194, "C44": 54.5, "C55": 55.9, "C66": 43.1}, "density_g_per_cm3": 9.98, "hydrostatic_bulk_modulus_GPa": 125, "bulk_modulus_bounds_GPa": [125, 125], "shear_modulus_bounds_GPa": [51.1, 51.6], "universal_anisotropy_index": 0.05, "bulk_over_shear_modulus": 2.43, "young_moduli_along_x_y_z_GPa": [147, 131, 135], "linear_compressibilities_along_x_y_z_per_TPa": [2.31, 3.09, 2.61], "longitudinal_sound_speed_km_per_s": 4.4, "transverse_sound_speed_km_per_s": 2.27, "mean_sound_speed_km_per_s": 2.54, "debye_temperature_K": 273, "minimum_lattice_thermal_conductivity_W_per_m_K": 0.65}, "structure": {"cell": {"a": 4.481, "b": 8.932, "c": 6.383}, "sites": [["Y", "2a", 0, 0.1227, 0], ["V", "2a", 0, 0.62, 0.0131], ["Pt", "2a", 0, 0.3926, 0.2721], ["Pt", "2a", 0, 0.846, 0.2325], ["Sn", "2a", 0, 0.1343, 0.4928], ["Sn", "2a", 0, 0.6209, 0.5309]], "relaxed_in": "r²SCAN", "starting_structure": "a calculated one from the Open Quantum Materials Database"}, "ground_state": {"method": "r²SCAN", "program": "dft", "energy_above_hull_meV_per_atom": 37, "magnetic_order": "none"}, "run_times": {"this_property": ["r²SCAN relaxation in a fixed cell for the elastic constants, 6 runs (12 atoms, 1,320 k-points): from 71 s (5 steps) to 94 s (4 steps) on 16 vCPUs (Intel Xeon), summing to 8.2 min."]}}